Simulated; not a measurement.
{"formula": "Tl2LaP2S7", "space_group": "C2/m", "property": "band gap under pressure", "method": {"name": "r²SCAN+rVV10, from cells of slightly less and more volume with the shape and atoms relaxed, at 0 K", "program": "dft", "known_error": "In our tests of r²SCAN on nine mostly stiff crystals without moments, the gap's dE/d ln V was on average 1.0 eV from the measured one and its dE/dP 7 meV per GPa, though a soft crystal's error per GPa can be many times that."}, "notes": ["The slopes leave out spin–orbit coupling, which can change them.", "The remaining notes are on the crystal's structure and ground state.", "The gap in r²SCAN+rVV10 is typically 20 to 30% too narrow, by our tests."], "caution": "Some of these results are doubtful; see the notes after them.", "structure": {"cell": {"a": 20.618, "b": 6.639, "c": 9.272, "beta": 108.07}, "sites": [["Tl", "4i", 0.0096, 0, 0.252], ["Tl", "4i", 0.3154, 0, 0.6761], ["La", "4i", 0.3466, 0, 0.1628], ["P", "4i", 0.1645, 0, 0.0698], ["P", "4i", 0.4536, 0, 0.5349], ["S", "4i", 0.2133, 0, 0.906], ["S", "4i", 0.2324, 0, 0.2825], ["S", "4i", 0.4897, 0, 0.7618], ["S", "8j", 0.0994, 0.2504, 0.5592], ["S", "8j", 0.1028, 0.2451, 0.0417]], "relaxed_in": "r²SCAN+rVV10", "starting_structure": "a calculated one from the Materials Project"}, "values": {"gap_slope_with_pressure_meV_per_GPa": null, "gap_slope_with_log_volume_eV": null, "least_direct_gap_slope_with_log_volume_eV": null, "hydrostatic_bulk_modulus_GPa": null}, "ground_state": {"method": "r²SCAN+rVV10", "program": "dft", "energy_above_hull_meV_per_atom": 0, "band_gap_eV": 2.4, "band_gap_with_spin_orbit_eV": 2.33, "magnetic_order": "none"}, "notes_on_the_results": {"notes": ["Under pressure the cell's shape doesn't follow smoothly, so the numbers that follow may be far off, and don't count as results. With 2% less and more volume (steps of 0.02 in ln V), and the shape and atoms relaxed, the pressure changes by +1.03 and −1.07 GPa, which is a bulk modulus of 52.4 GPa. Each 1% of volume changes a by 1.40%, b by 0.49% and c by −0.86%, and the angles too. The r²SCAN+rVV10 gap changes by −89 meV when squeezed and by +73 meV when stretched. Those make no single slope. The squeezed side alone gives a dE/d ln V of 4.47 eV and the stretched side 3.63, and neither counts as a result. The least direct gap changes by −85 meV when squeezed and by +71 meV when stretched. Those make no single slope. The squeezed side alone gives a dE/d ln V of 4.25 eV and the stretched side 3.55, and neither counts as a result.", "Its elastic constants didn't settle whether the structure is mechanically stable, and these results are for it with its symmetry kept."]}, "run_times": {"this_property": ["r²SCAN+rVV10 relaxation in a fixed cell, 9 runs (24 atoms, 64 k-points): from 17 s (1 step) to 62 s (6 steps) on 16 vCPUs (AMD EPYC), summing to 7.0 min.", "r²SCAN+rVV10 single point with band energies, 3 runs (24 atoms, 16 k-points, bands at 29 k-points): 9 to 12 s each on 16 vCPUs (AMD EPYC), summing to 32 s.", "Together these used 2.0 vCPU-hours."]}}